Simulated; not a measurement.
{"formula": "MnPt6In", "space_group": "P4/mmm", "property": "electric field gradients and quadrupole couplings", "method": {"name": "r²SCAN", "program": "dft", "known_error": "These runs use the DFT code's usual PAW data, as the ground state did."}, "notes": ["The gradients are for atoms at rest. Vzz is the tensor's principal value of largest size. A coupling is the size of eQVzz/h, for the isotope's tabulated quadrupole moment Q (Stone, IAEA, INDC(NDS)-0833, 2021). A site's number counts its element's sites in the structure's order.", "Spin–orbit coupling is left out, which can move the gradients at and beside Pt and In. In our tests it moved some heavy elements' by next to nothing, and Bi's in Bi₂Se₃ by over half.", "The gradients are those of the magnetic state, whose order, uneven filling of the orbitals or slight distortion can give a site a gradient or an asymmetry that the structure's symmetry forbids. Where it makes a site's atoms differ, the largest is given. An NQR line leaves out the hyperfine field of that order, which would split it.", "The remaining notes are on the crystal's structure and ground state.", "r²SCAN can give a metal moments that are too large, or that the real one lacks, and can choose the wrong order."], "caution": "Some of these results are doubtful; see the notes after them.", "values": {"sites": {"Mn": {"Vzz_1e21_V_per_m2": -0.44, "asymmetry": 0.0, "isotope": "55Mn", "quadrupole_coupling_size_MHz": 3.49, "highest_NQR_line_MHz": 1.05}, "Pt1": {"Vzz_1e21_V_per_m2": -5.62, "asymmetry": 0.0, "Vzz_axis": "along c"}, "Pt2": {"Vzz_1e21_V_per_m2": -9.17, "asymmetry": 0.0, "Vzz_axis": "along c"}, "Pt3": {"Vzz_1e21_V_per_m2": -7.67, "asymmetry": 0.14, "Vzz_axis": "at right angles to c"}, "In": {"Vzz_1e21_V_per_m2": 1.03, "asymmetry": 0.0, "isotope": "115In", "quadrupole_coupling_size_MHz": 19.3, "highest_NQR_line_MHz": 3.22}}}, "structure": {"cell": {"a": 3.965, "c": 7.922}, "sites": [["Mn", "1a", 0, 0, 0], ["Pt", "1c", 0.5, 0.5, 0], ["Pt", "1d", 0.5, 0.5, 0.5], ["Pt", "4i", 0, 0.5, 0.2416], ["In", "1b", 0, 0, 0.5]], "relaxed_in": "r²SCAN", "starting_structure": "a calculated one from the Alexandria database"}, "ground_state": {"method": "r²SCAN", "program": "dft", "energy_above_hull_meV_per_atom": 5, "magnetic_order": "ferromagnetic"}, "notes_on_the_results": {"notes": ["By Löwdin's projections in the DFT code, Pt1's d orbitals hold 8.99 electrons, and dxy + dx²−y² − (dxz + dyz)/2 − dz² is +0.09, with z along the axis of Vzz; Pt2's d orbitals hold 9.05 electrons, and dxy + dx²−y² − (dxz + dyz)/2 − dz² is +0.04, with z along the axis of Vzz; Pt3's d orbitals hold 9.02 electrons, and dxy + dx²−y² − (dxz + dyz)/2 − dz² is +0.07, with z along the axis of Vzz. These counts move charge from anions to cations, so they compare only between sites with like neighbours, and to about 0.03 electron. A positive imbalance makes Vzz more positive, but uneven p orbitals, which aren't counted, often outweigh it.", "The gradient at Pt1, Pt2 and Pt3 is what is left of large parts that cancel.", "At Mn and In, a coarser mesh of k-points may change the gradient by up to a quarter, or by 0.04 × 10²¹ V/m² where it is small.", "We haven't compared a gradient at Pt1, Pt2 and Pt3 with measurement, so the known error doesn't cover it."]}, "run_times": {"this_property": ["r²SCAN single point with electric field gradients (8 atoms, 3,150 k-points, spin-polarised): 28 s on 16 vCPUs (Intel Xeon).", "r²SCAN single point with electric field gradients on a coarser k-mesh as a check (8 atoms, 1,536 k-points, spin-polarised): 2.5 min on 4 vCPUs (Intel Xeon).", "r²SCAN single point (8 atoms, 810 k-points, spin-polarised): 1.7 min on 4 vCPUs (AMD EPYC).", "Together these used 24 vCPU-minutes."]}}